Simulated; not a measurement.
{"formula": "CaAg2Zn3", "space_group": "P6/mmm", "property": "relaxed structure and formation energy", "method": {"name": "r²SCAN", "program": "dft", "known_error": "On alloys and other crystals with few anions or none in our tests, it missed measured formation enthalpies by 0.05 eV per atom and volumes by 1.5% on average. Its competing phases and elements may have used one too. Put on one zero, their energies agreed within 0.13 meV per atom in nine of ten, but about one magnetic run in fifty ended in another state."}, "notes": ["A learned potential took the relaxation's first steps, and DFT finished it. No distortion of lower symmetry was looked for, except any that an order of spins or orbitals brings, so the crystal may be unstable against one.", "The hull is built from a list of measured and predicted phases of these elements, in the same method. Most of those were relaxed by a learned potential and then loosely by DFT, which in a few left the potential's cell as it was.", "In our tests the cohesive energies of 22 transition metals missed by 0.4 eV per atom on average, and a compound carries its elements' errors in proportion.", "The states at the Fermi level are averaged over about 0.1 eV.", "The formation energy is relative to fcc Ca, fcc Ag and hcp Zn.", "Our list of phases has no other structure of this formula, so none was compared."], "values": {"formation_energy_eV_per_atom": -0.239, "energy_above_hull_meV_per_atom": 0, "cohesive_energy_eV_per_atom": 2.28, "band_gap_eV": 0.0, "states_at_fermi_level_per_eV_per_atom": 0.39, "unenhanced_sommerfeld_coefficient_mJ_per_K2_per_mol_of_atoms": 0.91, "density_g_per_cm3": 6.79, "volume_Å3_per_atom": 18.42, "magnetic_order": "none", "dimensions_of_bonding": 3, "is_polar": false, "nearest_neighbours_Å": {"Zn–Zn": 2.68, "Ag–Zn": 2.7, "Ca–Ag": 3.1}, "neighbours": {"Ca": "6 Ag at 3.10 Å and 12 Zn at 3.48 Å", "Ag": "6 Zn at 2.70 Å, 3 Ca at 3.10 Å and 3 Ag at 3.10 Å", "Zn": "4 Zn at 2.68 Å, 4 Ag at 2.70 Å and 4 Ca at 3.48 Å [distorted icosahedron]"}, "lowest_mixture_of_other_formulas": [{"formula": "CaAgZn5", "space_group": "Pnma", "share_of_atoms": 0.7, "formation_energy_eV_per_atom": -0.245, "structure_is_by_analogy": true}, {"formula": "Ca2Ag7", "space_group": "Cmcm", "share_of_atoms": 0.3, "formation_energy_eV_per_atom": -0.218, "structure_is_from": "the Materials Project"}], "energy_above_that_mixture_meV_per_atom": -1}, "structure": {"cell": {"a": 5.37, "c": 4.426}, "sites": [["Ca", "1a", 0, 0, 0], ["Ag", "2c", "1/3", "2/3", 0], ["Zn", "3g", 0.5, 0, 0.5]], "relaxed_in": "r²SCAN", "before_relaxation": {"source": "a calculated one from the Alexandria database", "space_group": "P6/mmm", "cell": {"a": 5.41, "c": 4.517}, "sites": [["Ca", "1a", 0, 0, 0], ["Ag", "2c", "1/3", "2/3", 0], ["Zn", "3g", 0.5, 0, 0.5]]}}, "notes_on_the_results": {"notes": ["The relaxed crystal is itself among the listed phases, one from Alexandria.", "No lower state came from starting with parallel spins."]}, "run_times": {"relaxation_and_ground_state": ["The learned potential PET-MAD, first guess at the structure, which DFT may not use (6 atoms): 12 s on 4 vCPUs (AMD EPYC).", "r²SCAN single point, 5 runs (6 atoms): from 6 s (392 k-points, light settings) to 12 s (891 k-points) on 4 vCPUs (AMD EPYC), summing to 43 s.", "r²SCAN relaxation, 2 runs (6 atoms, 4 steps): 13 s (441 k-points) and 14 s (891 k-points) on 4 vCPUs (AMD EPYC).", "r²SCAN single point with band energies (6 atoms, 576 k-points, bands at 166 k-points): 14 s on 4 vCPUs (AMD EPYC).", "Together these used 6.4 vCPU-minutes."]}}